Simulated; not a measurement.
{"formula": "FeCoRuGe", "space_group": "F-43m", "property": "relaxed structure and formation energy", "method": {"name": "r²SCAN", "program": "dft", "known_error": "On magnetic metals in our tests, it missed measured formation enthalpies by 0.08 eV per atom and volumes by 2% on average. Its competing phases and elements may have used any of our builds. Put on one zero, their energies agreed within 0.13 meV per atom in nine of ten, but about one magnetic run in fifty ended in another state."}, "notes": ["A learned potential took the relaxation's first steps, and DFT finished it. No distortion of lower symmetry was looked for, except any that an order of spins or orbitals brings, so the crystal may be unstable against one.", "The hull is built from a list of measured and predicted phases of these elements, in the same method. Most of those were relaxed by a learned potential and then loosely by DFT, which in a few left the potential's cell as it was.", "In our tests the cohesive energies of 22 transition metals missed by 0.4 eV per atom on average, and a compound carries its elements' errors in proportion.", "The states at the Fermi level are averaged over about 0.1 eV.", "Our list of phases has no other structure of this formula, so none was compared.", "r²SCAN puts the magnetic metals Cr, Fe and Co too low in energy beside many of their compounds, so one that has been made can seem unstable, most of all where that element is among its competing phases. In our tests, the formation energies of CoSb, Co₂P, Zr₂Co, HfCo₂, FeGe, FeSi and Cr₃Si lay about 0.1 to 0.2 eV per atom above measured ones, but those of Pt's alloys with Cr or Fe (CrPt₃, FePt, FePt₃ and Fe₃Pt) lay about as far below.", "r²SCAN can give a metal moments that are too large, or that the real one lacks, and can choose the wrong order."], "structure": {"cell": {"a": 5.851}, "sites": [["Fe", "4a", 0, 0, 0], ["Co", "4c", 0.25, 0.25, 0.25], ["Ru", "4d", 0.75, 0.75, 0.75], ["Ge", "4b", 0.5, 0.5, 0.5]], "relaxed_in": "r²SCAN", "before_relaxation": {"source": "a calculated one from the Open Quantum Materials Database", "space_group": "F-43m", "cell": {"a": 5.881}, "sites": [["Fe", "4a", 0, 0, 0], ["Co", "4c", 0.25, 0.25, 0.25], ["Ru", "4d", 0.75, 0.75, 0.75], ["Ge", "4b", 0.5, 0.5, 0.5]]}}, "values": {"formation_energy_eV_per_atom": -0.198, "energy_above_hull_meV_per_atom": 47, "cohesive_energy_eV_per_atom": 5.09, "band_gap_eV": 0.0, "states_at_fermi_level_per_eV_per_atom": 0.22, "unenhanced_sommerfeld_coefficient_mJ_per_K2_per_mol_of_atoms": 0.53, "density_g_per_cm3": 9.57, "volume_Å3_per_atom": 12.52, "magnetic_order": "ferromagnetic", "kind_of_order_is_decided_in_this_method": true, "net_moment_μB_per_formula_unit": 5.0, "dimensions_of_bonding": 3, "is_polar": false, "nearest_neighbours_Å": {"Co–Ge": 2.53, "Fe–Co": 2.53, "Fe–Ru": 2.53}, "neighbours": {"Fe": "4 Co at 2.53 Å, 4 Ru at 2.53 Å and 6 Ge at 2.93 Å", "Co": "4 Fe at 2.53 Å, 4 Ge at 2.53 Å and 6 Ru at 2.93 Å", "Ru": "4 Fe at 2.53 Å, 4 Ge at 2.53 Å and 6 Co at 2.93 Å", "Ge": "4 Co at 2.53 Å, 4 Ru at 2.53 Å and 6 Fe at 2.93 Å"}, "lowest_mixture_of_other_formulas": [{"formula": "FeCo", "space_group": "Pm-3m", "share_of_atoms": 0.5, "formation_energy_eV_per_atom": -0.219, "structure_is_from": "the Materials Project"}, {"formula": "Ru2Ge3", "space_group": "Pbcn", "share_of_atoms": 0.417, "formation_energy_eV_per_atom": -0.326, "structure_is_from": "the Materials Project"}, {"formula": "Ru", "share_of_atoms": 0.083}], "energy_above_that_mixture_meV_per_atom": 47}, "measured": ["Measured: saturation moment per atom 1.25 μB (5 K, isothermal magnetisation)."], "notes_on_the_results": {"notes": ["The formation energy is relative to ferromagnetic bcc Fe, ferromagnetic fcc Co (lower in r²SCAN than its usual form), hcp Ru and diamond Ge."]}, "run_times": {"relaxation_and_ground_state": ["The learned potential PET-OMat, first guess at the structure, which DFT may not use (4 atoms): 8 s on 4 vCPUs (AMD EPYC).", "r²SCAN single point, 13 runs: from 5 s (4 atoms, 9×9×9 k-mesh, light settings) to 1.8 min (16 atoms, 216 k-points, spin-polarised, light settings) on 4 vCPUs (Intel Xeon), summing to 5.6 min.", "r²SCAN single point (16 atoms, 216 k-points, spin-polarised, light settings): 18 s on 16 vCPUs (Intel Xeon).", "r²SCAN relaxation (4 atoms, 9×9×9 k-mesh, spin-polarised, 5 steps): 11 s on 4 vCPUs (Intel Xeon).", "r²SCAN relaxation, 3 runs (spin-polarised): from 7 s (4 atoms, 16×16×16 k-mesh, 4 steps) to 9 s (8 atoms, 392 k-points, 6 steps) on 16 vCPUs (AMD EPYC), summing to 25 s.", "r²SCAN single point with band energies, 2 runs (4 atoms, 16×16×16 k-mesh, spin-polarised): 22 s (bands at 5 k-points) and 26 s (bands at 145 k-points) on 4 vCPUs (Intel Xeon).", "Together these used 38 vCPU-minutes."]}}